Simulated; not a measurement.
{"formula": "InCrO3", "space_group": "Pnma", "property": "dielectric response", "method": {"name": "r²SCAN+U (U = 1 eV on Cr) finite displacements for the vibrations and the Born charges, by forces and Berry phases, and HSE06 perturbation theory for the electronic permittivity, at 0 K, in its magnetic order", "program": "dft", "known_error": "In our tests of this method on magnetic insulators in which HSE06 gave a value, most of them with a U, the electronic permittivity was typically 5% from the measured one (12 crystals, whose mean errors reached 10%), and the static one typically 7% (15, many measured at room temperature, whose mean errors reached 21%)."}, "notes": ["The indices and the reflectance, at normal incidence, hold well below the gap and above the vibrations, and the polarisability is by Clausius and Mossotti's relation. A single permittivity is a mean over directions, and the single index and the reflectance follow from the mean electronic permittivity. The principal indices are listed lowest first, and the birefringence is their spread.", "Tensors have x along a and y in the plane of a and b, and a Born tensor is that of the atom at its site's listed position, with a row for each direction of the field. An element's sites are numbered in the structure's order.", "The listed frequencies are harmonic, at Γ and transverse, with each degenerate set given once. Stability away from Γ wasn't calculated.", "The remaining notes are on the crystal's structure and ground state.", "In our tests on oxides, the gap in r²SCAN with a U missed measured ones by 0.5 eV on average, and was about as often too wide as too narrow.", "r²SCAN+U can choose the wrong magnetic order, or give one to a crystal that really has none."], "caution": "Some of these results are doubtful; see the notes after them.", "values": {"static_permittivity": 27.0, "electronic_permittivity": 4.93, "ionic_permittivity": 22.1, "refractive_index": 2.22, "principal_refractive_indices": [2.206, 2.221, 2.235], "birefringence": 0.029, "reflectance_below_the_gap": 0.144, "electronic_polarisability_Å3_per_formula_unit": 7.12, "static_permittivity_tensor": [[13.3, 0, 0], [0, 53.6, 0], [0, 0, 14.1]], "electronic_permittivity_tensor": [[4.99, 0, 0], [0, 4.87, 0], [0, 0, 4.93]], "born_charges_e": [{"site": "In", "mean": 3.56, "tensor": [[3.59, 0, -0.01], [0, 3.52, 0], [0.12, 0, 3.57]]}, {"site": "Cr", "mean": 3.35, "tensor": [[3.49, -0.26, 0.04], [-0.26, 3.3, 0.04], [0.21, 0.29, 3.28]]}, {"site": "O1", "mean": -2.24, "tensor": [[-1.73, 0, -0.27], [0, -3.01, 0], [-0.19, 0, -1.98]]}, {"site": "O2", "mean": -2.34, "tensor": [[-2.67, 0.07, 0.69], [0.05, -1.9, -0.08], [0.6, -0.11, -2.44]]}], "infrared_active_frequencies_cm-1": [73, 131, 153, 203, 208, 227, 272, 312, 325, 335, 342, 371, 372, 381, 420, 456, 462, 511, 516, 526, 545, 561, 574, 588, 603], "permittivity_that_each_adds": [14.0, 0.38, 0.13, 1.37, 0.4, 0.58, 0.03, 0.61, 0.05, 0.0, 0.31, 0.05, 0.07, 0.02, 0.74, 1.14, 0.36, 0.08, 0.6, 0.54, 0.0, 0.08, 0.21, 0.16, 0.18], "other_optical_frequencies_cm-1": [88, 106, 123, 130, 135, 157, 173, 200, 222, 240, 261, 264, 294, 340, 356, 369, 408, 421, 460, 492, 499, 503, 513, 522, 551, 562, 569, 580, 594, 609, 680, 690], "highest_polar_longitudinal_frequency_cm-1": 736}, "structure": {"cell": {"a": 5.37, "b": 7.573, "c": 5.172}, "sites": [["In", "4c", 0.0612, 0.25, 0.4794], ["Cr", "4a", 0, 0, 0], ["O", "4c", 0.4415, 0.25, 0.6255], ["O", "8d", 0.1955, 0.5666, 0.6919]], "relaxed_in": "r²SCAN+U (U = 1 eV on Cr)", "starting_structure": "a calculated one from the Materials Project"}, "ground_state": {"method": "r²SCAN+U", "program": "dft", "energy_above_hull_meV_per_atom": 39, "magnetic_order": "antiferromagnetic"}, "notes_on_the_results": {"notes": ["Perturbation theory here doesn't take r²SCAN with spin, so the electronic permittivity is HSE06's, on the same structure. The field's k-mesh was a little too coarse. So HSE06's response is corrected by half of the change that PBEsol+U shows from that mesh to a converged one, since HSE06's electronic permittivity changed by about that share in our tests. Uncorrected, the mean electronic permittivity is 4.87.", "Of the 22.1 that the ions add to the mean permittivity, 14.0 comes from the vibration at 73 cm⁻¹ (kinetic energy 64% O, 20% In and 17% Cr). The polar vibrations' mean frequency, weighted by what each adds and taken over inverse squares, is 90 cm⁻¹.", "The lowest optical vibration's kinetic energy is 64% O, 20% In and 17% Cr, and the highest one's 100% O.", "The structure's symmetry forbids piezoelectricity.", "For comparison, the crystal was relaxed again and calculated wholly in PBEsol, with a U of 2.8 eV on Cr. Its volume there is 0.3% smaller. That gives a mean electronic permittivity of 6.08 and a static one of 29.9, with the lowest vibration at 69 cm⁻¹. That relaxation, and any run in PBEsol with phonons or Berry phases, count in this record's times, but not in its values."]}, "run_times": {"this_property": ["r²SCAN+U finite-difference Γ-point phonons with their ground state (20 atoms, 72 k-points, spin-polarised): 10 min on 16 vCPUs (AMD EPYC).", "r²SCAN+U single point with Berry-phase polarisation, 18 runs (20 atoms, 144 k-points, spin-polarised): 72 s to 2.0 min each on 16 vCPUs (AMD EPYC), summing to 30 min.", "HSE06 single point (20 atoms, 24 k-points, spin-polarised): 24 s on 16 vCPUs (AMD EPYC).", "HSE06 DFPT permittivity and Born charges with their ground state (20 atoms, 24 k-points, spin-polarised): 17 min on 32 vCPUs (AMD EPYC).", "PBEsol+U single point (20 atoms, 54 k-points, spin-polarised): 17 s on 4 vCPUs (AMD EPYC).", "PBEsol+U single point, 2 runs (20 atoms, 200 k-points, spin-polarised): 11 to 14 s each on 16 vCPUs (AMD EPYC).", "PBEsol+U single point with band energies, 6 runs (20 atoms, 200 k-points, spin-polarised): from 12 s (bands at 10 k-points) to 24 s (bands at 101 k-points) on 16 vCPUs (AMD EPYC), summing to 97 s.", "PBEsol+U DFPT permittivity and Born charges with their ground state, 2 runs (20 atoms, spin-polarised): 71 s (24 k-points) and 4.4 min (72 k-points, 384-point k-mesh for the field's response in a reduced basis) on 16 vCPUs (AMD EPYC).", "PBEsol+U relaxation (20 atoms, 54 k-points, spin-polarised, 5 steps): 9 s on 16 vCPUs (AMD EPYC).", "PBEsol+U DFPT Γ-point phonons, permittivity and Born charges with their ground state (20 atoms, 72 k-points, 384-point k-mesh for the field's response in a reduced basis, spin-polarised): 17 min on 16 vCPUs (AMD EPYC).", "Together these used 27 vCPU-hours."]}}